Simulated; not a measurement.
{"material": "amorphous SiO₂/largely crystalline HfO₂ with an oxide layer of 75% Sc and 25% V", "family": "dipole layers between amorphous silica and largely crystalline hafnia", "design": {"dopant": "V", "codopant": "Sc", "share": 75}, "added_cations_1e14_per_cm2": {"Sc": 5.44, "V": 1.81}, "method": "Learned potentials made this structure. NEP89 quenched the two films, and PET-MAD relaxed them, and then, with every mass set to 25 u, melted the middle of the stack at 5000 K, held it at 3200 K for 4.5 ps, cooled it to 1400 K in 9 ps and then to 100 K, and relaxed it. r²SCAN at 500 eV (PAW, Γ point, dipole correction) then relaxed it for up to 12 steps, towards 0.12 eV/Å. Atoms tagged 0 stayed where the potentials put them, and those tagged 2 moved as one body. The undoped stacks' and crystalline oxides' values were calculated beforehand in the DFT code, with the same PAW files. A threshold shift is the vacuum step of a blank, which is the same stack with a layer of HfO₂, less this stack's.", "check_against_measurements": "This method missed its check: for six elements, differences between mean shifts were 0.32 V off, where 0.25 was allowed and predicting no change gives 0.44. That supports a large change's direction, and not its size. The other quantities are unchecked. Measured with Sc alone, in other stacks: −0.05 V for a whole film of its oxide, with fixed charge taken out (Adachi et al., ECS Transactions 11(4), 157, 2007). No measured shift was compared for V.", "limits": "There is no silicon channel, gate metal or fixed charge, and the layer was put at the interface by hand. The potentials have no explicit long-range electrostatics. PET-MAD's energies favour large dipoles more than r²SCAN's do, so it probably exaggerates differences between layers. The slab's free faces can set its gap. The melt's height is fixed by an assumed volume for each oxide, which the added thickness mostly repeats.", "note": "This is one small glass. Its step scatters from glass to glass by 0.6 to 1.2 V, depending on the layer, so only the mean of many is a prediction. A state's shares are as the DFT code divides it among the atoms, and another division would give other shares.", "zero_of_the_shifts": "The blank only adds HfO₂ to HfO₂, which should shift nothing, yet its vacuum step lies 0.26 ± 0.05 V from that of the stack with no layer, for an unknown cause. So the zero of these shifts is unsure by about that much, and those from the blank were mostly more negative than the measured ones. This layer's mean shift is negative from the blank and positive from the stack with no layer, so the calculation doesn't show which way it moves a threshold.", "threshold_shift_of_all_cells_V": {"mean": -0.195, "standard_error": 0.083, "cells": 126, "mean_from_the_stack_with_no_layer": 0.074}, "r2SCAN": {"vacuum_step_hafnia_less_silica_eV": -1.309, "slab_gap_eV": 2.819, "highest_filled_state_shares": {"Si": 0.0, "O": 0.96, "Hf": 0.04, "Sc": 0.0, "V": 0.0}, "lowest_empty_state_shares": {"Si": 0.0, "O": 0.3, "Hf": 0.02, "Sc": 0.01, "V": 0.67}, "threshold_shift_V": -1.093, "largest_force_left_eV_per_angstrom": 0.119, "dopants": {"Sc": {"effective_coordination_number": 4.63, "oxygen_bond_angstrom": 2.062, "share_of_its_oxygens_on_Si": 0.46, "share_of_its_oxygens_on_Hf": 0.58}, "V": {"effective_coordination_number": 3.51, "oxygen_bond_angstrom": 1.699, "share_of_its_oxygens_on_Si": 0.12, "share_of_its_oxygens_on_Hf": 0.75}}, "Si_O_Si_bridges": 41, "oxygens_on_one_Si": 14, "O_O_bonds": 0}, "structure_from_the_learned_potentials": {"cell_angstrom": [10.5, 10.5, 29.0], "elements": "Si O O O O O Si Si Si O O Si O O O O Si O Si O O Si Si O O O Si O O Si O O Si Si O Si O Si O O Si Si Si O O O O O Si O O O O O O O O O Si O O O Si O Si O Si O O O Si O Hf Hf Hf O O O O O O O O O O O O Hf Hf Hf O O Hf Hf Hf O Hf Hf O Hf Hf O O O O O Hf O O O Hf Hf O Hf O O O Hf O Hf O O O O O O O O Hf O O O O O O Hf Hf Hf O Hf O O O O O O O Sc O O O V Sc Sc Sc Sc O O Sc O O V O O O O", "tags": "1110001011101001010110000001010001111000110010010101001010110110100101012222112221122111111211222121212111221111211122122111122222122121222111221111111111111111111111", "positions_angstrom": [[7.551, 4.38, 10.904], [8.75, 5.054, 9.861], [5.533, 8.554, 9.856], [1.648, 9.165, 5.587], [3.771, 7.743, 5.209], [7.476, 1.032, 5.85], [0.849, 3.524, 16.755], [8.667, 5.42, 8.263], [5.737, 10.015, 13.763], [1.476, 2.891, 11.106], [5.001, 6.815, 13.213], [5.131, 8.196, 5.996], [0.128, 1.474, 12.652], [7.151, 5.95, 8.143], [3.136, 3.356, 7.153], [4.775, 9.177, 14.845], [9.757, 3.975, 6.241], [8.557, 4.424, 12.207], [4.71, 3.02, 7.125], [3.062, 2.889, 13.248], [2.017, 4.567, 9.112], [0.182, 9.459, 6.203], [2.316, 7.725, 5.906], [6.136, 0.165, 7.872], [9.752, 8.157, 5.866], [8.655, 4.036, 7.43], [6.038, 0.501, 6.313], [2.598, 0.713, 11.791], [9.465, 2.635, 5.436], [2.148, 5.786, 10.2], [4.958, 1.707, 6.187], [1.26, 6.576, 5.486], [10.224, 6.617, 6.051], [3.808, 1.675, 12.385], [0.823, 4.328, 13.187], [5.569, 2.276, 10.118], [9.193, 8.108, 15.472], [5.891, 5.716, 7.155], [1.317, 1.88, 8.454], [0.708, 3.971, 6.958], [6.17, 9.965, 9.398], [2.079, 3.848, 12.308], [0.189, 0.71, 8.613], [9.818, 6.382, 7.622], [8.904, 10.017, 12.492], [0.458, 9.828, 7.779], [9.933, 0.17, 5.487], [5.474, 0.677, 10.226], [9.016, 1.282, 6.204], [0.696, 2.442, 18.004], [6.062, 6.858, 5.98], [0.298, 0.515, 10.229], [9.345, 1.273, 7.824], [4.539, 5.926, 8.046], [3.254, 6.987, 9.856], [2.402, 7.455, 7.516], [7.997, 7.658, 11.41], [9.585, 5.311, 5.313], [1.133, 1.331, 11.378], [7.05, 2.902, 10.462], [4.741, 8.423, 7.567], [6.318, 9.245, 12.416], [9.644, 0.504, 13.55], [5.104, 2.772, 8.669], [7.804, 9.259, 11.598], [5.697, 9.625, 5.49], [1.774, 3.389, 8.023], [6.332, 5.383, 10.97], [5.662, 4.224, 6.555], [2.75, 5.116, 11.577], [3.788, 7.325, 8.323], [7.677, 9.945, 10.118], [4.305, 4.609, 23.351], [7.805, 9.861, 23.369], [6.054, 1.944, 22.254], [7.805, 0.829, 21.977], [0.203, 7.73, 17.875], [7.676, 1.991, 18.08], [6.056, 8.567, 23.738], [4.306, 3.356, 21.766], [7.808, 8.611, 21.784], [9.359, 9.94, 19.761], [2.527, 8.031, 19.984], [6.052, 5.756, 23.784], [6.051, 0.51, 23.79], [6.088, 2.593, 15.55], [6.086, 2.268, 20.161], [0.344, 9.227, 16.352], [4.423, 8.592, 19.531], [4.099, 3.687, 19.747], [6.172, 9.956, 19.722], [4.305, 0.828, 21.969], [9.636, 3.63, 13.885], [0.902, 3.602, 19.691], [4.304, 9.863, 23.366], [0.804, 0.83, 21.97], [0.804, 4.61, 23.356], [7.797, 3.528, 19.536], [4.307, 8.608, 21.782], [6.141, 6.164, 17.797], [7.803, 4.608, 23.354], [8.684, 1.738, 14.105], [2.554, 0.513, 23.787], [5.818, 4.733, 19.302], [2.537, 2.3, 20.19], [0.85, 10.178, 18.153], [2.556, 7.199, 22.263], [9.551, 3.317, 23.729], [9.499, 2.226, 20.084], [6.518, 7.146, 15.898], [5.785, 1.037, 18.542], [9.523, 6.092, 18.391], [9.558, 8.569, 23.74], [7.777, 8.71, 19.762], [7.912, 4.956, 17.94], [6.074, 7.405, 20.126], [7.805, 6.084, 21.971], [9.554, 1.947, 22.258], [4.059, 10.253, 18.262], [9.556, 7.2, 22.264], [2.556, 5.757, 23.784], [0.435, 4.878, 17.593], [9.542, 7.377, 20.121], [9.0, 10.33, 16.854], [3.754, 1.092, 15.886], [2.556, 3.317, 23.722], [0.8, 3.357, 21.772], [9.556, 0.512, 23.791], [2.555, 1.946, 22.252], [7.804, 3.357, 21.769], [2.513, 4.798, 19.549], [9.554, 5.757, 23.784], [0.806, 6.082, 21.97], [9.349, 5.382, 14.803], [0.805, 8.607, 21.782], [0.641, 8.75, 19.56], [0.804, 9.864, 23.365], [6.055, 7.199, 22.262], [6.053, 3.315, 23.723], [4.326, 3.272, 16.149], [9.593, 4.718, 19.862], [7.823, 7.616, 18.052], [4.306, 6.082, 21.965], [2.555, 8.569, 23.736], [6.226, 10.439, 16.914], [4.692, 7.581, 17.871], [2.497, 9.333, 16.257], [5.713, 7.177, 11.425], [4.514, 2.644, 11.286], [0.697, 6.41, 10.45], [0.063, 10.285, 14.636], [3.968, 10.075, 16.418], [7.468, 8.865, 16.242], [9.577, 6.337, 11.463], [4.782, 6.975, 15.052], [9.729, 0.948, 18.452], [10.259, 3.042, 15.68], [10.278, 7.321, 13.005], [7.536, 1.37, 15.87], [7.091, 10.256, 14.608], [4.886, 5.18, 16.398], [10.137, 6.928, 14.623], [4.488, 2.619, 18.024], [4.859, 0.789, 13.237], [2.335, 3.606, 16.163], [1.086, 7.307, 15.349]]}, "structure_after_r2SCAN": {"cell_angstrom": [10.5, 10.5, 29.0], "elements": "Si O O O O O Si Si Si O O Si O O O O Si O Si O O Si Si O O O Si O O Si O O Si Si O Si O Si O O Si Si Si O O O O O Si O O O O O O O O O Si O O O Si O Si O Si O O O Si O Hf Hf Hf O O O O O O O O O O O O Hf Hf Hf O O Hf Hf Hf O Hf Hf O Hf Hf O O O O O Hf O O O Hf Hf O Hf O O O Hf O Hf O O O O O O O O Hf O O O O O O Hf Hf Hf O Hf O O O O O O O Sc O O O V Sc Sc Sc Sc O O Sc O O V O O O O", "tags": "1110001011101001010110000001010001111000110010010101001010110110100101012222112221122111111211222121212111221111211122122111122222122121222111221111111111111111111111", "positions_angstrom": [[7.434, 4.471, 10.886], [8.691, 5.074, 9.868], [5.403, 8.618, 9.851], [1.648, 9.165, 5.587], [3.771, 7.743, 5.209], [7.476, 1.032, 5.85], [0.446, 3.77, 16.745], [8.667, 5.42, 8.263], [5.512, 10.129, 13.713], [1.296, 2.977, 11.114], [4.719, 6.936, 13.13], [5.131, 8.196, 5.996], [-0.097, 1.584, 12.615], [7.151, 5.95, 8.143], [3.136, 3.356, 7.153], [4.48, 9.358, 14.764], [9.757, 3.975, 6.241], [8.39, 4.584, 12.215], [4.71, 3.02, 7.125], [2.916, 3.021, 13.241], [1.989, 4.578, 9.113], [0.182, 9.459, 6.203], [2.316, 7.725, 5.906], [6.136, 0.165, 7.872], [9.752, 8.157, 5.866], [8.655, 4.036, 7.43], [6.038, 0.501, 6.313], [2.43, 0.827, 11.829], [9.465, 2.635, 5.436], [2.066, 5.824, 10.178], [4.958, 1.707, 6.187], [1.26, 6.576, 5.486], [10.224, 6.617, 6.051], [3.646, 1.806, 12.364], [0.637, 4.417, 13.197], [5.492, 2.32, 10.146], [8.882, 8.294, 15.428], [5.891, 5.716, 7.155], [1.317, 1.88, 8.454], [0.708, 3.971, 6.958], [6.087, 10.012, 9.401], [1.887, 3.94, 12.312], [0.189, 0.71, 8.613], [9.818, 6.382, 7.622], [8.688, 10.102, 12.509], [0.458, 9.828, 7.779], [9.933, 0.17, 5.487], [5.399, 0.723, 10.238], [9.016, 1.282, 6.204], [0.333, 2.718, 18.013], [6.062, 6.858, 5.98], [0.214, 0.55, 10.229], [9.345, 1.273, 7.824], [4.539, 5.926, 8.046], [3.222, 6.982, 9.849], [2.402, 7.455, 7.516], [7.834, 7.704, 11.442], [9.585, 5.311, 5.313], [0.964, 1.415, 11.396], [6.957, 2.96, 10.529], [4.741, 8.423, 7.567], [6.124, 9.308, 12.409], [9.378, 0.66, 13.518], [5.104, 2.772, 8.669], [7.624, 9.301, 11.618], [5.697, 9.625, 5.49], [1.774, 3.389, 8.023], [6.199, 5.449, 10.895], [5.662, 4.224, 6.555], [2.599, 5.185, 11.594], [3.788, 7.325, 8.323], [7.577, 9.962, 10.124], [3.839, 4.997, 23.296], [7.339, 10.25, 23.314], [5.589, 2.333, 22.2], [7.339, 1.218, 21.922], [-0.208, 7.996, 17.858], [7.273, 2.265, 18.014], [5.59, 8.955, 23.684], [3.84, 3.744, 21.711], [7.342, 8.999, 21.729], [8.922, 10.261, 19.686], [2.095, 8.353, 19.941], [5.587, 6.145, 23.729], [5.586, 0.899, 23.736], [5.698, 2.793, 15.534], [5.629, 2.6, 20.079], [0.027, 9.457, 16.341], [3.991, 8.915, 19.451], [3.653, 3.989, 19.668], [5.736, 10.295, 19.653], [3.839, 1.217, 21.914], [9.412, 3.777, 13.863], [0.468, 3.953, 19.644], [3.838, 10.252, 23.311], [0.338, 1.218, 21.915], [0.339, 4.999, 23.302], [7.367, 3.823, 19.476], [3.841, 8.997, 21.728], [5.7, 6.44, 17.715], [7.337, 4.997, 23.3], [8.41, 1.906, 14.019], [2.089, 0.901, 23.732], [5.344, 5.065, 19.23], [2.083, 2.641, 20.14], [0.475, 10.45, 18.114], [2.09, 7.587, 22.209], [9.085, 3.705, 23.675], [9.04, 2.565, 20.017], [6.171, 7.367, 15.835], [5.388, 1.349, 18.437], [9.07, 6.391, 18.348], [9.092, 8.958, 23.685], [7.329, 9.042, 19.712], [7.47, 5.236, 17.893], [5.621, 7.762, 20.08], [7.339, 6.473, 21.916], [9.088, 2.336, 22.204], [3.651, 10.572, 18.18], [9.09, 7.588, 22.21], [2.091, 6.146, 23.729], [-0.019, 5.128, 17.558], [9.077, 7.713, 20.076], [8.64, 10.585, 16.793], [3.418, 1.298, 15.789], [2.09, 3.706, 23.667], [0.334, 3.745, 21.718], [9.09, 0.901, 23.736], [2.089, 2.334, 22.198], [7.338, 3.746, 21.714], [2.081, 5.124, 19.472], [9.089, 6.146, 23.73], [0.34, 6.47, 21.915], [9.142, 5.559, 14.75], [0.339, 8.996, 21.728], [0.2, 9.053, 19.525], [0.339, 10.252, 23.31], [5.59, 7.588, 22.208], [5.588, 3.703, 23.669], [3.917, 3.506, 16.05], [9.141, 5.063, 19.834], [7.391, 7.897, 18.017], [3.84, 6.47, 21.911], [2.089, 8.958, 23.682], [5.847, 10.672, 16.852], [4.301, 7.924, 17.779], [2.176, 9.534, 16.201], [5.528, 7.228, 11.392], [4.363, 2.724, 11.234], [0.613, 6.458, 10.405], [-0.21, 10.477, 14.628], [3.647, 10.291, 16.358], [7.147, 9.082, 16.206], [9.486, 6.439, 11.449], [4.445, 7.179, 14.955], [9.327, 1.244, 18.385], [9.841, 3.201, 15.718], [10.118, 7.474, 12.981], [7.187, 1.593, 15.803], [6.838, 10.422, 14.574], [4.47, 5.431, 16.307], [9.879, 7.126, 14.61], [4.061, 2.909, 17.935], [4.719, 0.938, 13.177], [1.916, 3.859, 16.11], [0.8, 7.494, 15.381]]}, "run_times": ["melt and quench of 2 cells with the learned potential PET-MAD, 64 runs (166 atoms): 2,687 to 6,491 s each on 4 vCPUs (AMD EPYC, Intel Xeon).", "r²SCAN relaxation, 128 runs (166 atoms): 112 to 1,077 s each on 16 vCPUs (AMD EPYC, Intel Xeon).", "HSE06 single point, 4 runs (166 atoms): 555 to 1,062 s each on 16 vCPUs (AMD EPYC, Intel Xeon)."]}